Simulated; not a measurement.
{"material": "amorphous La₀.₉Mg₀.₁O₁.₄₅ on 4H-SiC", "family": "amorphous insulators on GaN and silicon carbide", "design": {"channel": "4H-SiC", "host": "La", "guest": "Mg", "share": 0.1, "nitrogen": 0}, "what": "one periodic stack of amorphous La₀.₉Mg₀.₁O₁.₄₅ and 4H-SiC(0001), with two interfaces", "formula": "La32Mg4C120H24O64Si120", "method": "Quenched from the melt with the learned potential PET-MAD, and partly relaxed in r²SCAN with the channel's inner planes held. The barriers use this stack's line-up, HSE06 edges for the channel, and dielectric-dependent PBE0 edges for the vibrating glass. The channel is two mirrored halves, whose backs are capped with hydrogen and face each other across a gap.", "check_against_measurements": {"summary": "Barriers for holes were compared with 18 photoemission values from three groups, mostly of simple oxides on GaN. A change of insulator within one group's values was 0.63 eV off, against 1.03 eV for predicting no change, but among the metal oxides alone it was hardly better than predicting no change. Barriers for electrons failed the same check (1.6 eV off, no better than no change), and oxynitrides, the interface's own dipole and the other properties are unchecked.", "properties": {"barrier for holes": {"bar": "missed, with an error in a change of 0.63 eV, where 0.5 was allowed and predicting no change gives 1.03", "least_change_taken_as_resolved": "0.65 eV"}}, "failed": {"barrier for electrons": "an error in a change of 1.63 eV, against a bar of 0.50 and 1.60 for predicting no change"}}, "known_limit": "Against 12 measured cases on GaN and SiC, ten of this method's conduction edges were within about 0.8 eV, as often high as low. MgO's was about 3 eV too low, and that of an oxide of Al and Ti 1.5 eV too high. So a change in the barrier for electrons between insulators was no better than predicting none.", "caveats": ["By our own rule, a cell is partly crystallised if its cations' strongest Bragg peak is over half a perfect crystal's. Glassy ones have 0.15 to 0.4 of it, and some lie between.", "The hybrid's gaps of these glasses can miss those of real films by about 2 eV either way. Silica's is 9.9 eV against a measured 8.9 (Afanas'ev and Stesmans, 2000), and MgO's barriers on GaN are 2.3 eV for holes and 0.1 for electrons, against a measured 1.2 and 2.8 (Supardan and colleagues, 2019)."], "caution": "Some of these results are doubtful; see the notes after them.", "quench_ps": 13.8, "partly_crystallised": false, "strongest_bragg_peak_of_the_cations": 0.426, "barriers_ev": {"electrons": 0.416, "holes": 1.61}, "r2scan_gap_at_one_k_point_ev": 1.662, "largest_force_left_ev_angstrom": 0.069, "structure_from_learned_potential": {"lattice_angstrom": [[9.228, 5.328, 0.0], [-9.228, 5.328, 0.0], [0.0, 0.0, 46.321]], "sites_fractional": [["Si", 0.008, 0.5067, 0.5919], ["Si", 0.1698, 0.8365, 0.5875], ["Si", 0.004, 0.0043, 0.5912], ["Si", 0.1711, 0.3382, 0.5915], ["Si", 0.3396, 0.6668, 0.5917], ["Si", 0.3306, 0.1651, 0.5916], ["Si", 0.5041, 0.4992, 0.5933], ["Si", 0.6681, 0.8338, 0.593], ["Si", 0.5004, 0.0012, 0.5922], ["Si", 0.6707, 0.3347, 0.5914], ["Si", 0.8391, 0.6675, 0.5935], ["Si", 0.8383, 0.1703, 0.5928], ["C", 0.1737, 0.6697, 0.5773], ["C", 0.3371, 0.0032, 0.5771], ["C", 0.1681, 0.1695, 0.5775], ["C", 0.3394, 0.502, 0.5781], ["C", 0.5036, 0.8355, 0.5785], ["C", 0.5012, 0.3325, 0.5786], ["C", 0.6704, 0.6675, 0.5794], ["C", 0.8344, 0.0011, 0.5786], ["C", 0.6692, 0.1667, 0.5786], ["C", 0.838, 0.5026, 0.5784], ["C", 0.0014, 0.8352, 0.5777], ["C", 0.003, 0.337, 0.5783], ["Si", 0.1679, 0.6671, 0.5368], ["Si", 0.334, 0.0006, 0.5367], ["Si", 0.1668, 0.1673, 0.5372], ["Si", 0.3347, 0.5004, 0.5375], ["Si", 0.5009, 0.8337, 0.5376], ["Si", 0.5, 0.3334, 0.5377], ["Si", 0.6672, 0.6667, 0.5382], ["Si", 0.833, 0.0001, 0.5377], ["Si", 0.6671, 0.1665, 0.5377], ["Si", 0.8339, 0.5005, 0.5376], ["Si", 0.9998, 0.8334, 0.5371], ["Si", 0.0001, 0.3338, 0.5376], ["C", 0.1667, 0.5, 0.5238], ["C", 0.3333, 0.8333, 0.5238], ["C", 0.1667, 1.0, 0.5238], ["C", 0.3333, 0.3333, 0.5238], ["C", 0.5, 0.6667, 0.5238], ["C", 0.5, 0.1667, 0.5238], ["C", 0.6667, 0.5, 0.5238], ["C", 0.8333, 0.8333, 0.5238], ["C", 0.6667, 1.0, 0.5238], ["C", 0.8333, 0.3333, 0.5238], ["C", 0.0, 0.6667, 0.5238], ["C", 0.0, 0.1667, 0.5238], ["Si", 0.1667, 0.5, 0.4829], ["Si", 0.3333, 0.8333, 0.4829], ["Si", 0.1667, 1.0, 0.4829], ["Si", 0.3333, 0.3333, 0.4829], ["Si", 0.5, 0.6667, 0.4829], ["Si", 0.5, 0.1667, 0.4829], ["Si", 0.6667, 0.5, 0.4829], ["Si", 0.8333, 0.8333, 0.4829], ["Si", 0.6667, 1.0, 0.4829], ["Si", 0.8333, 0.3333, 0.4829], ["Si", 0.0, 0.6667, 0.4829], ["Si", 0.0, 0.1667, 0.4829], ["C", 0.1667, 0.6667, 0.4693], ["C", 0.3333, 0.0, 0.4693], ["C", 0.1667, 0.1667, 0.4693], ["C", 0.3333, 0.5, 0.4693], ["C", 0.5, 0.8333, 0.4693], ["C", 0.5, 0.3333, 0.4693], ["C", 0.6667, 0.6667, 0.4693], ["C", 0.8333, 0.0, 0.4693], ["C", 0.6667, 0.1667, 0.4693], ["C", 0.8333, 0.5, 0.4693], ["C", 0.0, 0.8333, 0.4693], ["C", 0.0, 0.3333, 0.4693], ["Si", 0.1667, 0.6667, 0.4285], ["Si", 0.3333, 0.0, 0.4285], ["Si", 0.1667, 0.1667, 0.4285], ["Si", 0.3333, 0.5, 0.4285], ["Si", 0.5, 0.8333, 0.4285], ["Si", 0.5, 0.3333, 0.4285], ["Si", 0.6667, 0.6667, 0.4285], ["Si", 0.8333, 0.0, 0.4285], ["Si", 0.6667, 0.1667, 0.4285], ["Si", 0.8333, 0.5, 0.4285], ["Si", 0.0, 0.8333, 0.4285], ["Si", 0.0, 0.3333, 0.4285], ["C", 1.0, 0.5, 0.4151], ["C", 0.1667, 0.8333, 0.4151], ["C", 0.0, 0.0, 0.4151], ["C", 0.1667, 0.3333, 0.4151], ["C", 0.3333, 0.6667, 0.4151], ["C", 0.3333, 0.1667, 0.4151], ["C", 0.5, 0.5, 0.4151], ["C", 0.6667, 0.8333, 0.4151], ["C", 0.5, 1.0, 0.4151], ["C", 0.6667, 0.3333, 0.4151], ["C", 0.8333, 0.6667, 0.4151], ["C", 0.8333, 0.1667, 0.4151], ["Si", 1.0, 0.5, 0.3742], ["Si", 0.1667, 0.8333, 0.3742], ["Si", 0.0, 0.0, 0.3742], ["Si", 0.1667, 0.3333, 0.3742], ["Si", 0.3333, 0.6667, 0.3742], ["Si", 0.3333, 0.1667, 0.3742], ["Si", 0.5, 0.5, 0.3742], ["Si", 0.6667, 0.8333, 0.3742], ["Si", 0.5, 1.0, 0.3742], ["Si", 0.6667, 0.3333, 0.3742], ["Si", 0.8333, 0.6667, 0.3742], ["Si", 0.8333, 0.1667, 0.3742], ["C", 0.1667, 0.6667, 0.3606], ["C", 0.3333, 0.0, 0.3606], ["C", 0.1667, 0.1667, 0.3606], ["C", 0.3333, 0.5, 0.3606], ["C", 0.5, 0.8333, 0.3606], ["C", 0.5, 0.3333, 0.3606], ["C", 0.6667, 0.6667, 0.3606], ["C", 0.8333, 0.0, 0.3606], ["C", 0.6667, 0.1667, 0.3606], ["C", 0.8333, 0.5, 0.3606], ["C", 0.0, 0.8333, 0.3606], ["C", 0.0, 0.3333, 0.3606], ["H", 0.1667, 0.6667, 0.3375], ["H", 0.3333, 0.0, 0.3375], ["H", 0.1667, 0.1667, 0.3375], ["H", 0.3333, 0.5, 0.3375], ["H", 0.5, 0.8333, 0.3375], ["H", 0.5, 0.3333, 0.3375], ["H", 0.6667, 0.6667, 0.3375], ["H", 0.8333, 0.0, 0.3375], ["H", 0.6667, 0.1667, 0.3375], ["H", 0.8333, 0.5, 0.3375], ["H", 0.0, 0.8333, 0.3375], ["H", 0.0, 0.3333, 0.3375], ["Si", 0.997, 0.4986, 0.9979], ["Si", 0.1641, 0.8345, 0.9982], ["Si", 0.9965, 0.0052, 0.0005], ["Si", 0.1684, 0.3353, 0.0008], ["Si", 0.3315, 0.6686, 0.0001], ["Si", 0.3292, 0.1677, 0.9992], ["Si", 0.4998, 0.4994, 0.0034], ["Si", 0.6613, 0.8261, 0.0001], ["Si", 0.4978, 0.0002, 0.9983], ["Si", 0.6645, 0.3331, 0.9998], ["Si", 0.8292, 0.6632, 0.9985], ["Si", 0.8271, 0.1626, 0.9984], ["C", 0.1629, 0.6663, 0.0126], ["C", 0.3308, 0.0, 0.0125], ["C", 0.1653, 0.1681, 0.0143], ["C", 0.3329, 0.5028, 0.0143], ["C", 0.4978, 0.8339, 0.0133], ["C", 0.4976, 0.3309, 0.0141], ["C", 0.6672, 0.665, 0.0145], ["C", 0.8271, 0.9976, 0.0136], ["C", 0.6637, 0.166, 0.013], ["C", 0.8324, 0.4994, 0.013], ["C", 0.9966, 0.834, 0.0122], ["C", 0.9972, 0.3318, 0.0123], ["Si", 0.1657, 0.6666, 0.0537], ["Si", 0.3329, 0.9998, 0.0536], ["Si", 0.1665, 0.1667, 0.0546], ["Si", 0.3337, 0.5007, 0.0549], ["Si", 0.4997, 0.8339, 0.0541], ["Si", 0.4997, 0.3328, 0.0546], ["Si", 0.6672, 0.6664, 0.0548], ["Si", 0.832, 0.9997, 0.0542], ["Si", 0.6662, 0.1663, 0.0539], ["Si", 0.8336, 0.5, 0.0539], ["Si", 0.9994, 0.8333, 0.0536], ["Si", 0.999, 0.333, 0.0537], ["C", 0.1667, 0.5, 0.0678], ["C", 0.3333, 0.8333, 0.0678], ["C", 0.1667, 1.0, 0.0678], ["C", 0.3333, 0.3333, 0.0678], ["C", 0.5, 0.6667, 0.0678], ["C", 0.5, 0.1667, 0.0678], ["C", 0.6667, 0.5, 0.0678], ["C", 0.8333, 0.8333, 0.0678], ["C", 0.6667, 1.0, 0.0678], ["C", 0.8333, 0.3333, 0.0678], ["C", 0.0, 0.6667, 0.0678], ["C", 0.0, 0.1667, 0.0678], ["Si", 0.1667, 0.5, 0.1087], ["Si", 0.3333, 0.8333, 0.1087], ["Si", 0.1667, 1.0, 0.1087], ["Si", 0.3333, 0.3333, 0.1087], ["Si", 0.5, 0.6667, 0.1087], ["Si", 0.5, 0.1667, 0.1087], ["Si", 0.6667, 0.5, 0.1087], ["Si", 0.8333, 0.8333, 0.1087], ["Si", 0.6667, 1.0, 0.1087], ["Si", 0.8333, 0.3333, 0.1087], ["Si", 0.0, 0.6667, 0.1087], ["Si", 0.0, 0.1667, 0.1087], ["C", 0.1667, 0.6667, 0.1223], ["C", 0.3333, 0.0, 0.1223], ["C", 0.1667, 0.1667, 0.1223], ["C", 0.3333, 0.5, 0.1223], ["C", 0.5, 0.8333, 0.1223], ["C", 0.5, 0.3333, 0.1223], ["C", 0.6667, 0.6667, 0.1223], ["C", 0.8333, 0.0, 0.1223], ["C", 0.6667, 0.1667, 0.1223], ["C", 0.8333, 0.5, 0.1223], ["C", 0.0, 0.8333, 0.1223], ["C", 0.0, 0.3333, 0.1223], ["Si", 0.1667, 0.6667, 0.1631], ["Si", 0.3333, 0.0, 0.1631], ["Si", 0.1667, 0.1667, 0.1631], ["Si", 0.3333, 0.5, 0.1631], ["Si", 0.5, 0.8333, 0.1631], ["Si", 0.5, 0.3333, 0.1631], ["Si", 0.6667, 0.6667, 0.1631], ["Si", 0.8333, 0.0, 0.1631], ["Si", 0.6667, 0.1667, 0.1631], ["Si", 0.8333, 0.5, 0.1631], ["Si", 0.0, 0.8333, 0.1631], ["Si", 0.0, 0.3333, 0.1631], ["C", 1.0, 0.5, 0.1765], ["C", 0.1667, 0.8333, 0.1765], ["C", 0.0, 0.0, 0.1765], ["C", 0.1667, 0.3333, 0.1765], ["C", 0.3333, 0.6667, 0.1765], ["C", 0.3333, 0.1667, 0.1765], ["C", 0.5, 0.5, 0.1765], ["C", 0.6667, 0.8333, 0.1765], ["C", 0.5, 1.0, 0.1765], ["C", 0.6667, 0.3333, 0.1765], ["C", 0.8333, 0.6667, 0.1765], ["C", 0.8333, 0.1667, 0.1765], ["Si", 1.0, 0.5, 0.2174], ["Si", 0.1667, 0.8333, 0.2174], ["Si", 0.0, 0.0, 0.2174], ["Si", 0.1667, 0.3333, 0.2174], ["Si", 0.3333, 0.6667, 0.2174], ["Si", 0.3333, 0.1667, 0.2174], ["Si", 0.5, 0.5, 0.2174], ["Si", 0.6667, 0.8333, 0.2174], ["Si", 0.5, 1.0, 0.2174], ["Si", 0.6667, 0.3333, 0.2174], ["Si", 0.8333, 0.6667, 0.2174], ["Si", 0.8333, 0.1667, 0.2174], ["C", 0.1667, 0.6667, 0.231], ["C", 0.3333, 0.0, 0.231], ["C", 0.1667, 0.1667, 0.231], ["C", 0.3333, 0.5, 0.231], ["C", 0.5, 0.8333, 0.231], ["C", 0.5, 0.3333, 0.231], ["C", 0.6667, 0.6667, 0.231], ["C", 0.8333, 0.0, 0.231], ["C", 0.6667, 0.1667, 0.231], ["C", 0.8333, 0.5, 0.231], ["C", 0.0, 0.8333, 0.231], ["C", 0.0, 0.3333, 0.231], ["H", 0.1667, 0.6667, 0.2541], ["H", 0.3333, 0.0, 0.2541], ["H", 0.1667, 0.1667, 0.2541], ["H", 0.3333, 0.5, 0.2541], ["H", 0.5, 0.8333, 0.2541], ["H", 0.5, 0.3333, 0.2541], ["H", 0.6667, 0.6667, 0.2541], ["H", 0.8333, 0.0, 0.2541], ["H", 0.6667, 0.1667, 0.2541], ["H", 0.8333, 0.5, 0.2541], ["H", 0.0, 0.8333, 0.2541], ["H", 0.0, 0.3333, 0.2541], ["O", 0.8543, 0.6795, 0.6285], ["O", 0.6944, 0.2084, 0.8075], ["O", 0.3429, 0.6667, 0.627], ["La", 0.0158, 0.2179, 0.931], ["La", 0.2748, 0.1765, 0.8629], ["O", 0.6623, 0.0386, 0.7346], ["O", 0.3156, 0.1474, 0.6263], ["O", 0.3291, 0.6639, 0.9648], ["O", 0.5014, 0.0034, 0.963], ["O", 0.0647, 0.2046, 0.7349], ["O", 0.9209, 0.4426, 0.8464], ["O", 0.5323, 0.0304, 0.8991], ["O", 0.3316, 0.18, 0.9644], ["La", 0.3993, 0.9169, 0.7264], ["O", 0.4415, 0.1131, 0.846], ["O", 0.1878, 0.3492, 0.966], ["O", 0.8855, 0.9272, 0.683], ["O", 0.375, 0.4186, 0.7574], ["La", 0.0672, 0.4364, 0.7266], ["La", 0.2386, 0.7775, 0.6508], ["O", 0.527, 0.7262, 0.7813], ["La", 0.4851, 0.2818, 0.6582], ["Mg", 0.4362, 0.6179, 0.7455], ["O", 0.8433, 0.1739, 0.6281], ["O", 0.2847, 0.6698, 0.7408], ["La", 0.6464, 0.9409, 0.9302], ["O", 0.1897, 0.7005, 0.8766], ["O", 0.8661, 0.1759, 0.8895], ["La", 0.6983, 0.2211, 0.8642], ["Mg", 0.6877, 0.2302, 0.7241], ["Mg", 0.8211, 0.4864, 0.9407], ["La", 0.4637, 0.1853, 0.795], ["La", 0.8671, 0.4386, 0.7937], ["La", 0.4636, 0.6098, 0.6678], ["O", 0.3383, 0.6074, 0.8341], ["O", 0.4669, 0.7143, 0.9059], ["O", 0.6599, 0.4658, 0.7872], ["O", 0.0797, 0.6236, 0.6868], ["O", 0.0517, 0.689, 0.8046], ["O", 0.8465, 0.4109, 0.7404], ["O", 0.8847, 0.7755, 0.7442], ["La", 0.2845, 0.2036, 0.7274], ["O", 0.8213, 0.6529, 0.9633], ["O", 0.8186, 0.1522, 0.9631], ["La", 0.0717, 0.1932, 0.6615], ["O", 0.4868, 0.995, 0.6274], ["O", 0.3643, 0.3166, 0.8195], ["La", 0.6617, 0.5796, 0.8937], ["O", 0.4194, 0.3754, 0.8993], ["La", 0.1745, 0.6704, 0.929], ["La", 0.6559, 0.512, 0.7368], ["O", 0.1749, 0.3444, 0.6261], ["O", 0.0874, 0.2268, 0.8415], ["O", 0.5631, 0.6512, 0.7135], ["La", 0.1448, 0.2603, 0.791], ["O", 0.4375, 0.8267, 0.6804], ["Mg", 0.8425, 0.8391, 0.6443], ["O", 0.7872, 0.8385, 0.9032], ["O", 0.0311, 0.5356, 0.6264], ["La", 0.6581, 0.9826, 0.7931], ["O", 0.9956, 0.0263, 0.9658], ["O", 0.168, 0.4539, 0.9123], ["O", 0.6749, 0.3364, 0.6264], ["O", 0.0864, 0.4399, 0.7797], ["O", 0.4143, 0.9384, 0.7797], ["O", 0.1595, 0.8328, 0.9628], ["La", 0.5336, 0.5584, 0.8135], ["O", 0.3275, 0.3487, 0.6838], ["O", 0.9367, 0.6482, 0.9089], ["O", 0.9909, 0.4986, 0.9622], ["La", 0.8487, 0.9894, 0.7313], ["O", 0.7282, 0.6308, 0.8485], ["La", 0.8902, 0.9987, 0.8626], ["La", 0.661, 0.0275, 0.6619], ["O", 0.691, 0.3744, 0.9047], ["O", 0.5068, 0.4929, 0.6287], ["La", 0.9876, 0.6907, 0.8568], ["La", 0.985, 0.8669, 0.9325], ["La", 0.2684, 0.6885, 0.7922], ["O", 0.0025, 0.0033, 0.6262], ["O", 0.2153, 0.0862, 0.7743], ["La", 0.9767, 0.7668, 0.7009], ["O", 0.6683, 0.8324, 0.629], ["O", 0.5129, 0.2304, 0.739], ["O", 0.9308, 0.2693, 0.6876], ["O", 0.0871, 0.0734, 0.9], ["La", 0.0164, 0.8796, 0.7895], ["La", 0.4346, 0.833, 0.8663], ["La", 0.489, 0.1853, 0.9307], ["O", 0.6624, 0.9592, 0.843], ["La", 0.1269, 0.4412, 0.8628], ["O", 0.2267, 0.9634, 0.703], ["La", 0.8633, 0.4261, 0.6628], ["La", 0.3897, 0.5112, 0.9384], ["O", 0.7599, 0.5429, 0.6906], ["O", 0.6484, 0.7993, 0.9656], ["O", 0.8967, 0.0199, 0.784], ["O", 0.6269, 0.2011, 0.6832], ["O", 0.662, 0.3371, 0.9646], ["O", 0.0534, 0.9288, 0.8401]]}, "structure_after_r2scan": {"lattice_angstrom": [[9.228, 5.328, 0.0], [-9.228, 5.328, 0.0], [0.0, 0.0, 46.321]], "sites_fractional": [["Si", 0.0044, 0.505, 0.5917], ["Si", 0.1674, 0.8346, 0.582], ["Si", 0.0021, 0.0034, 0.5909], ["Si", 0.169, 0.3377, 0.5924], ["Si", 0.3393, 0.6663, 0.5918], ["Si", 0.3288, 0.1648, 0.5922], ["Si", 0.5026, 0.4979, 0.5935], ["Si", 0.6666, 0.8322, 0.5926], ["Si", 0.5005, 0.999, 0.5926], ["Si", 0.6694, 0.3333, 0.5914], ["Si", 0.8365, 0.6641, 0.5934], ["Si", 0.8358, 0.1685, 0.5929], ["C", 0.1722, 0.669, 0.5774], ["C", 0.3354, 0.0017, 0.5777], ["C", 0.167, 0.1692, 0.5779], ["C", 0.3373, 0.5006, 0.5784], ["C", 0.5022, 0.8342, 0.5784], ["C", 0.4997, 0.331, 0.5788], ["C", 0.6692, 0.666, 0.5794], ["C", 0.8334, 0.0001, 0.5785], ["C", 0.6672, 0.1652, 0.5786], ["C", 0.8359, 0.5008, 0.5781], ["C", 0.9997, 0.8336, 0.5775], ["C", 0.0016, 0.336, 0.5786], ["Si", 0.1677, 0.6662, 0.5362], ["Si", 0.3347, 0.0012, 0.5363], ["Si", 0.1667, 0.168, 0.5375], ["Si", 0.3347, 0.5001, 0.5378], ["Si", 0.5012, 0.8335, 0.5377], ["Si", 0.4995, 0.3333, 0.5379], ["Si", 0.6667, 0.6659, 0.5382], ["Si", 0.8329, 0.0004, 0.5377], ["Si", 0.6671, 0.166, 0.5378], ["Si", 0.833, 0.4996, 0.5376], ["Si", 0.9986, 0.8331, 0.5363], ["Si", 0.9995, 0.3332, 0.5379], ["C", 0.1667, 0.5, 0.5238], ["C", 0.3333, 0.8333, 0.5238], ["C", 0.1667, 1.0, 0.5238], ["C", 0.3333, 0.3333, 0.5238], ["C", 0.5, 0.6667, 0.5238], ["C", 0.5, 0.1667, 0.5238], ["C", 0.6667, 0.5, 0.5238], ["C", 0.8333, 0.8333, 0.5238], ["C", 0.6667, 1.0, 0.5238], ["C", 0.8333, 0.3333, 0.5238], ["C", 0.0, 0.6667, 0.5238], ["C", 0.0, 0.1667, 0.5238], ["Si", 0.1667, 0.5, 0.4829], ["Si", 0.3333, 0.8333, 0.4829], ["Si", 0.1667, 1.0, 0.4829], ["Si", 0.3333, 0.3333, 0.4829], ["Si", 0.5, 0.6667, 0.4829], ["Si", 0.5, 0.1667, 0.4829], ["Si", 0.6667, 0.5, 0.4829], ["Si", 0.8333, 0.8333, 0.4829], ["Si", 0.6667, 1.0, 0.4829], ["Si", 0.8333, 0.3333, 0.4829], ["Si", 0.0, 0.6667, 0.4829], ["Si", 0.0, 0.1667, 0.4829], ["C", 0.1667, 0.6667, 0.4693], ["C", 0.3333, 0.0, 0.4693], ["C", 0.1667, 0.1667, 0.4693], ["C", 0.3333, 0.5, 0.4693], ["C", 0.5, 0.8333, 0.4693], ["C", 0.5, 0.3333, 0.4693], ["C", 0.6667, 0.6667, 0.4693], ["C", 0.8333, 0.0, 0.4693], ["C", 0.6667, 0.1667, 0.4693], ["C", 0.8333, 0.5, 0.4693], ["C", 0.0, 0.8333, 0.4693], ["C", 0.0, 0.3333, 0.4693], ["Si", 0.1667, 0.6667, 0.4285], ["Si", 0.3333, 0.0, 0.4285], ["Si", 0.1667, 0.1667, 0.4285], ["Si", 0.3333, 0.5, 0.4285], ["Si", 0.5, 0.8333, 0.4285], ["Si", 0.5, 0.3333, 0.4285], ["Si", 0.6667, 0.6667, 0.4285], ["Si", 0.8333, 0.0, 0.4285], ["Si", 0.6667, 0.1667, 0.4285], ["Si", 0.8333, 0.5, 0.4285], ["Si", 0.0, 0.8333, 0.4285], ["Si", 0.0, 0.3333, 0.4285], ["C", 1.0, 0.5, 0.4151], ["C", 0.1667, 0.8333, 0.4151], ["C", 0.0, 0.0, 0.4151], ["C", 0.1667, 0.3333, 0.4151], ["C", 0.3333, 0.6667, 0.4151], ["C", 0.3333, 0.1667, 0.4151], ["C", 0.5, 0.5, 0.4151], ["C", 0.6667, 0.8333, 0.4151], ["C", 0.5, 1.0, 0.4151], ["C", 0.6667, 0.3333, 0.4151], ["C", 0.8333, 0.6667, 0.4151], ["C", 0.8333, 0.1667, 0.4151], ["Si", 1.0, 0.5, 0.3742], ["Si", 0.1667, 0.8333, 0.3742], ["Si", 0.0, 0.0, 0.3742], ["Si", 0.1667, 0.3333, 0.3742], ["Si", 0.3333, 0.6667, 0.3742], ["Si", 0.3333, 0.1667, 0.3742], ["Si", 0.5, 0.5, 0.3742], ["Si", 0.6667, 0.8333, 0.3742], ["Si", 0.5, 1.0, 0.3742], ["Si", 0.6667, 0.3333, 0.3742], ["Si", 0.8333, 0.6667, 0.3742], ["Si", 0.8333, 0.1667, 0.3742], ["C", 0.1667, 0.6667, 0.3606], ["C", 0.3333, 0.0, 0.3606], ["C", 0.1667, 0.1667, 0.3606], ["C", 0.3333, 0.5, 0.3606], ["C", 0.5, 0.8333, 0.3606], ["C", 0.5, 0.3333, 0.3606], ["C", 0.6667, 0.6667, 0.3606], ["C", 0.8333, 0.0, 0.3606], ["C", 0.6667, 0.1667, 0.3606], ["C", 0.8333, 0.5, 0.3606], ["C", 0.0, 0.8333, 0.3606], ["C", 0.0, 0.3333, 0.3606], ["H", 0.1667, 0.6667, 0.3375], ["H", 0.3333, 0.0, 0.3375], ["H", 0.1667, 0.1667, 0.3375], ["H", 0.3333, 0.5, 0.3375], ["H", 0.5, 0.8333, 0.3375], ["H", 0.5, 0.3333, 0.3375], ["H", 0.6667, 0.6667, 0.3375], ["H", 0.8333, 0.0, 0.3375], ["H", 0.6667, 0.1667, 0.3375], ["H", 0.8333, 0.5, 0.3375], ["H", 0.0, 0.8333, 0.3375], ["H", 0.0, 0.3333, 0.3375], ["Si", 0.9972, 0.497, 0.9982], ["Si", 0.1633, 0.8335, 0.9975], ["Si", 0.9973, 0.004, 0.0006], ["Si", 0.1634, 0.3308, 0.0008], ["Si", 0.3331, 0.6692, 0.9994], ["Si", 0.3286, 0.1692, 0.9994], ["Si", 0.4998, 0.4987, 0.0093], ["Si", 0.6655, 0.83, 0.0001], ["Si", 0.4977, 1.0, 0.9984], ["Si", 0.666, 0.3317, 0.0], ["Si", 0.828, 0.6586, 0.9992], ["Si", 0.8264, 0.1611, 0.9987], ["C", 0.1644, 0.666, 0.0122], ["C", 0.3302, 0.0004, 0.012], ["C", 0.165, 0.1671, 0.0145], ["C", 0.3321, 0.5005, 0.0137], ["C", 0.4991, 0.8335, 0.013], ["C", 0.4989, 0.3313, 0.0143], ["C", 0.6666, 0.665, 0.0147], ["C", 0.8292, 0.9979, 0.014], ["C", 0.6633, 0.165, 0.0133], ["C", 0.8325, 0.4972, 0.0136], ["C", 0.9956, 0.8317, 0.012], ["C", 0.9962, 0.3308, 0.0127], ["Si", 0.1661, 0.6671, 0.0534], ["Si", 0.3322, 0.9995, 0.0533], ["Si", 0.1658, 0.166, 0.0545], ["Si", 0.3325, 0.5003, 0.0553], ["Si", 0.4998, 0.8343, 0.0538], ["Si", 0.5, 0.3321, 0.0554], ["Si", 0.6678, 0.6672, 0.0555], ["Si", 0.8323, 0.0001, 0.0542], ["Si", 0.6665, 0.1662, 0.0538], ["Si", 0.834, 0.4994, 0.054], ["Si", 0.9995, 0.8327, 0.0534], ["Si", 0.9983, 0.3322, 0.0537], ["C", 0.1667, 0.5, 0.0678], ["C", 0.3333, 0.8333, 0.0678], ["C", 0.1667, 1.0, 0.0678], ["C", 0.3333, 0.3333, 0.0678], ["C", 0.5, 0.6667, 0.0678], ["C", 0.5, 0.1667, 0.0678], ["C", 0.6667, 0.5, 0.0678], ["C", 0.8333, 0.8333, 0.0678], ["C", 0.6667, 1.0, 0.0678], ["C", 0.8333, 0.3333, 0.0678], ["C", 0.0, 0.6667, 0.0678], ["C", 0.0, 0.1667, 0.0678], ["Si", 0.1667, 0.5, 0.1087], ["Si", 0.3333, 0.8333, 0.1087], ["Si", 0.1667, 1.0, 0.1087], ["Si", 0.3333, 0.3333, 0.1087], ["Si", 0.5, 0.6667, 0.1087], ["Si", 0.5, 0.1667, 0.1087], ["Si", 0.6667, 0.5, 0.1087], ["Si", 0.8333, 0.8333, 0.1087], ["Si", 0.6667, 1.0, 0.1087], ["Si", 0.8333, 0.3333, 0.1087], ["Si", 0.0, 0.6667, 0.1087], ["Si", 0.0, 0.1667, 0.1087], ["C", 0.1667, 0.6667, 0.1223], ["C", 0.3333, 0.0, 0.1223], ["C", 0.1667, 0.1667, 0.1223], ["C", 0.3333, 0.5, 0.1223], ["C", 0.5, 0.8333, 0.1223], ["C", 0.5, 0.3333, 0.1223], ["C", 0.6667, 0.6667, 0.1223], ["C", 0.8333, 0.0, 0.1223], ["C", 0.6667, 0.1667, 0.1223], ["C", 0.8333, 0.5, 0.1223], ["C", 0.0, 0.8333, 0.1223], ["C", 0.0, 0.3333, 0.1223], ["Si", 0.1667, 0.6667, 0.1631], ["Si", 0.3333, 0.0, 0.1631], ["Si", 0.1667, 0.1667, 0.1631], ["Si", 0.3333, 0.5, 0.1631], ["Si", 0.5, 0.8333, 0.1631], ["Si", 0.5, 0.3333, 0.1631], ["Si", 0.6667, 0.6667, 0.1631], ["Si", 0.8333, 0.0, 0.1631], ["Si", 0.6667, 0.1667, 0.1631], ["Si", 0.8333, 0.5, 0.1631], ["Si", 0.0, 0.8333, 0.1631], ["Si", 0.0, 0.3333, 0.1631], ["C", 1.0, 0.5, 0.1765], ["C", 0.1667, 0.8333, 0.1765], ["C", 0.0, 0.0, 0.1765], ["C", 0.1667, 0.3333, 0.1765], ["C", 0.3333, 0.6667, 0.1765], ["C", 0.3333, 0.1667, 0.1765], ["C", 0.5, 0.5, 0.1765], ["C", 0.6667, 0.8333, 0.1765], ["C", 0.5, 1.0, 0.1765], ["C", 0.6667, 0.3333, 0.1765], ["C", 0.8333, 0.6667, 0.1765], ["C", 0.8333, 0.1667, 0.1765], ["Si", 1.0, 0.5, 0.2174], ["Si", 0.1667, 0.8333, 0.2174], ["Si", 0.0, 0.0, 0.2174], ["Si", 0.1667, 0.3333, 0.2174], ["Si", 0.3333, 0.6667, 0.2174], ["Si", 0.3333, 0.1667, 0.2174], ["Si", 0.5, 0.5, 0.2174], ["Si", 0.6667, 0.8333, 0.2174], ["Si", 0.5, 1.0, 0.2174], ["Si", 0.6667, 0.3333, 0.2174], ["Si", 0.8333, 0.6667, 0.2174], ["Si", 0.8333, 0.1667, 0.2174], ["C", 0.1667, 0.6667, 0.231], ["C", 0.3333, 0.0, 0.231], ["C", 0.1667, 0.1667, 0.231], ["C", 0.3333, 0.5, 0.231], ["C", 0.5, 0.8333, 0.231], ["C", 0.5, 0.3333, 0.231], ["C", 0.6667, 0.6667, 0.231], ["C", 0.8333, 0.0, 0.231], ["C", 0.6667, 0.1667, 0.231], ["C", 0.8333, 0.5, 0.231], ["C", 0.0, 0.8333, 0.231], ["C", 0.0, 0.3333, 0.231], ["H", 0.1667, 0.6667, 0.2541], ["H", 0.3333, 0.0, 0.2541], ["H", 0.1667, 0.1667, 0.2541], ["H", 0.3333, 0.5, 0.2541], ["H", 0.5, 0.8333, 0.2541], ["H", 0.5, 0.3333, 0.2541], ["H", 0.6667, 0.6667, 0.2541], ["H", 0.8333, 0.0, 0.2541], ["H", 0.6667, 0.1667, 0.2541], ["H", 0.8333, 0.5, 0.2541], ["H", 0.0, 0.8333, 0.2541], ["H", 0.0, 0.3333, 0.2541], ["O", 0.856, 0.6784, 0.6281], ["O", 0.6817, 0.1857, 0.8079], ["O", 0.3379, 0.6671, 0.6269], ["La", 0.9993, 0.1992, 0.9311], ["La", 0.254, 0.1429, 0.8628], ["O", 0.6534, 0.0145, 0.7329], ["O", 0.3136, 0.1448, 0.627], ["O", 0.3352, 0.6614, 0.9642], ["O", 0.4991, 0.0011, 0.9633], ["O", 0.0614, 0.1872, 0.736], ["O", 0.9092, 0.4169, 0.8475], ["O", 0.4995, 0.0105, 0.8998], ["O", 0.3388, 0.1988, 0.965], ["La", 0.3912, 0.8974, 0.7264], ["O", 0.4208, 0.074, 0.8452], ["O", 0.176, 0.3439, 0.966], ["O", 0.8827, 0.9128, 0.6825], ["O", 0.3757, 0.3985, 0.7571], ["La", 0.06, 0.4138, 0.7275], ["La", 0.238, 0.7799, 0.6525], ["O", 0.5236, 0.706, 0.7799], ["La", 0.4914, 0.2768, 0.6588], ["Mg", 0.4313, 0.5972, 0.7443], ["O", 0.8376, 0.1694, 0.6283], ["O", 0.2767, 0.6459, 0.7402], ["La", 0.622, 0.9189, 0.9291], ["O", 0.1754, 0.6805, 0.8755], ["O", 0.8176, 0.1201, 0.8942], ["La", 0.688, 0.1972, 0.8647], ["Mg", 0.6815, 0.2088, 0.7233], ["Mg", 0.8188, 0.4762, 0.9406], ["La", 0.4511, 0.1596, 0.7953], ["La", 0.8569, 0.4141, 0.7942], ["La", 0.4327, 0.5821, 0.6672], ["O", 0.3335, 0.5937, 0.833], ["O", 0.4371, 0.6989, 0.9059], ["O", 0.655, 0.4471, 0.7867], ["O", 0.0786, 0.6034, 0.6862], ["O", 0.0411, 0.665, 0.8049], ["O", 0.8392, 0.3848, 0.7412], ["O", 0.8764, 0.7535, 0.7426], ["La", 0.2772, 0.1815, 0.7278], ["O", 0.8102, 0.6375, 0.9644], ["O", 0.8154, 0.1475, 0.9637], ["La", 0.0737, 0.1769, 0.6613], ["O", 0.4831, 0.9906, 0.6277], ["O", 0.3509, 0.291, 0.8204], ["La", 0.642, 0.5527, 0.892], ["O", 0.4027, 0.3498, 0.8988], ["La", 0.1709, 0.6639, 0.9286], ["La", 0.6465, 0.4868, 0.7365], ["O", 0.1716, 0.3438, 0.6273], ["O", 0.0697, 0.2034, 0.8431], ["O", 0.55, 0.6231, 0.7109], ["La", 0.1281, 0.2297, 0.7919], ["O", 0.4266, 0.8105, 0.6804], ["Mg", 0.8348, 0.8308, 0.6438], ["O", 0.7615, 0.8037, 0.9028], ["O", 0.0294, 0.5387, 0.6258], ["La", 0.6488, 0.9601, 0.793], ["O", 0.0014, 0.0255, 0.9659], ["O", 0.1531, 0.4345, 0.9115], ["O", 0.6766, 0.3367, 0.6264], ["O", 0.079, 0.4161, 0.7807], ["O", 0.4062, 0.916, 0.7796], ["O", 0.1558, 0.8299, 0.962], ["La", 0.5212, 0.5341, 0.8119], ["O", 0.3137, 0.3248, 0.6839], ["O", 0.9346, 0.6365, 0.91], ["O", 0.99, 0.4953, 0.9626], ["La", 0.8445, 0.9724, 0.7305], ["O", 0.7139, 0.6131, 0.8471], ["La", 0.8706, 0.9686, 0.8634], ["La", 0.6578, 0.0094, 0.6624], ["O", 0.684, 0.3598, 0.9042], ["O", 0.5045, 0.49, 0.6288], ["La", 0.97, 0.6652, 0.8571], ["La", 0.9541, 0.8432, 0.9342], ["La", 0.2588, 0.6664, 0.7914], ["O", 0.9982, 0.9945, 0.6258], ["O", 0.202, 0.0579, 0.7741], ["La", 0.9621, 0.7389, 0.6989], ["O", 0.6655, 0.8306, 0.6284], ["O", 0.5035, 0.2045, 0.7383], ["O", 0.9226, 0.2403, 0.6881], ["O", 0.0662, 0.048, 0.9002], ["La", 1.0, 0.8508, 0.7893], ["La", 0.4155, 0.829, 0.8641], ["La", 0.4826, 0.1772, 0.9316], ["O", 0.6496, 0.9405, 0.8429], ["La", 0.1298, 0.4321, 0.8614], ["O", 0.2196, 0.9365, 0.6998], ["La", 0.8688, 0.4033, 0.6617], ["La", 0.3656, 0.4874, 0.9356], ["O", 0.7545, 0.5096, 0.6902], ["O", 0.6684, 0.8078, 0.9658], ["O", 0.8868, 0.9978, 0.7839], ["O", 0.6208, 0.1819, 0.6823], ["O", 0.6588, 0.3333, 0.965], ["O", 0.0394, 0.9051, 0.8399]]}, "definitions": "The barrier for holes is the channel's valence edge less the insulator's, and that for electrons is the insulator's conduction edge less the channel's. By our own rule, the glass's valence edge passes over one filled level for every 20 anions, which in oxides usually puts it 0.2 to 0.7 eV under the highest, and with nitrogen can put it further. Its conduction edge passes over up to as many empty levels that are spread over fewer than ten atoms.", "notes_on_the_results": {"caveats": ["Half or more of this design's stacks partly crystallised, so its mean barriers aren't those of a wholly amorphous insulator."]}, "run_times": ["r²SCAN and HSE06 on the channel's crystal (8 atoms): 8 s on 16 vCPUs (Intel Xeon).", "melt, quench and vibrations of the glass with PET-MAD, 6 runs (93 atoms): 1,306 to 1,490 s each on 4 vCPUs (AMD EPYC, Intel Xeon).", "r²SCAN relaxation of the glass in the DFT code, 6 runs (93 atoms): 139 to 777 s each on 16 vCPUs (AMD EPYC).", "levels of the glass in the DFT code, once with HSE06 and twice with dielectric-dependent PBE0, 6 runs (93 atoms): 249 to 1,548 s each on 16 vCPUs (AMD EPYC, Intel Xeon).", "melt and quench of the insulator on the channel with PET-MAD, 10 runs (268 atoms): 1,002 to 2,963 s each on 16 vCPUs (AMD EPYC).", "r²SCAN relaxation of the stack in the DFT code, 10 runs (364 atoms): 215 to 631 s each on 16 vCPUs (AMD EPYC, Intel Xeon)."]}